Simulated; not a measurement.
{"formula": "Ca2IrAgC", "space_group": "P4/mmm", "property": "plasma frequency and Fermi velocity", "method": {"name": "r²SCAN", "program": "The DFT code and BoltzTraP2 26.3.1", "known_error": "In our tests on 28 metals, its plasma frequencies missed the measured ones by 13% in the median and were mostly too high, most of all in the magnets Fe and FeSn, at 1.7 and 2.6 times the measured."}, "notes": ["BoltzTraP2 interpolated the bands from 195 irreducible k-points. The sums over the Fermi surface are at 300 K, without spin–orbit coupling. The plasma frequency is Drude's, unscreened. All electrons are taken to have one mean free path λ, which isn't calculated. Correlations that make electrons heavier are left out."], "values": {"plasma_frequency_eV": 4.75, "rms_fermi_velocity_1e5_m_per_s": 7.35, "resistivity_times_mean_free_path_1e-16_ohm_m2": 16.4, "lowest_plasma_frequency_eV": 2.49, "highest_plasma_frequency_eV": 7.43, "resistivity_times_mean_free_path_along_best_axis_1e-16_ohm_m2": 6.87, "resistivity_times_mean_free_path_along_worst_axis_1e-16_ohm_m2": 53.1}, "structure": {"cell": {"a": 5.138, "c": 3.822}, "sites": [["Ca", "2e", 0, 0.5, 0.5], ["Ir", "1a", 0, 0, 0], ["Ag", "1c", 0.5, 0.5, 0], ["C", "1b", 0, 0, 0.5]], "relaxed_in": "r²SCAN", "starting_structure": "a calculated one from the Alexandria database"}, "ground_state": {"method": "r²SCAN", "program": "dft", "energy_above_hull_meV_per_atom": 24, "magnetic_order": "none"}, "notes_on_the_results": {"notes": ["The plasma frequency is 2.49 eV in the ab plane and 7.43 along c, with a root mean square of 4.75. On their own k-mesh, these sums have 0.32 states per eV and atom at the Fermi level.", "The resistivity times λ is 53.1 × 10⁻¹⁶ Ω m² in the ab plane and 6.87 along c, with a harmonic mean of 16.4."]}, "run_times": {"this_property": ["r²SCAN single point with band energies, 3 runs (5 atoms, 432 k-points): from 12 s (bands at 84 k-points) to 17 s (bands at 195 k-points) on 4 vCPUs (AMD EPYC), summing to 43 s.", "BoltzTraP2, band interpolation and Boltzmann transport, 2 runs (5 atoms, 5 bands): 4 s (84 irreducible k-points) and 6 s (195 irreducible k-points) on 4 vCPUs (AMD EPYC).", "Together these used 3.5 vCPU-minutes."]}}